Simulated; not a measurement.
{"formula": "V2Ni6Pt", "space_group": "C2/m", "property": "optical response and colour of a metal", "method": {"name": "r²SCAN", "program": "dft", "known_error": "In our tests on 21 metals, its reflectance near 633 nm missed the measured one by 4 percentage points in the median, but by 19 to 28 in copper, TiN and AuAl₂, and in an earlier test by 38 in VN."}, "notes": ["The spectrum is that of independent particles, without local fields or spin–orbit coupling. The free electrons' damping isn't calculated, but taken as 0.1 eV. The transitions between bands are smeared by 0.1 eV, and their lifetimes, which would smooth peaks and dips, are left out.", "A reflectance is a flat surface's at normal incidence, and the colour is that of its mirror reflection in daylight. They and ε are means over polarisations. The film is free-standing and has that mean ε, and the sunlight is AM1.5G. The sphere is far smaller than the wavelength, and a value for a range is a mean over photon energy.", "The lowest plasmon is taken as the first energy at which ε₁ rises through zero with an ε₂ under 2, or under 5 if that zero is sharp. The strongest peak of energy loss can lie far higher. Over 8 eV ε₁ often grazes zero, so the plasmon can be many eV wide, and another zero could have counted. Its energy hasn't been tested against measurement."], "structure": {"cell": {"a": 8.092, "b": 3.534, "c": 7.611, "beta": 109.26}, "sites": [["V", "4i", 0.3218, 0, 0.7622], ["Ni", "4i", 0.0028, 0, 0.3382], ["Ni", "4i", 0.3331, 0, 0.1189], ["Ni", "4i", 0.3342, 0, 0.4474], ["Pt", "2a", 0, 0, 0]], "relaxed_in": "r²SCAN", "starting_structure": "a calculated one from the Alexandria database"}, "values": {"unscreened_plasma_energy_of_free_electrons_eV": 2.95, "least_unscreened_plasma_energy_over_polarisations_eV": 2.46, "polarisation_of_plasmon_and_onset": "in the direction in which the crystal conducts best", "lowest_plasmon_eV": 11.61, "interband_onset_eV": null, "reflectance_percent": {"450 nm": 71, "550 nm": 71, "633 nm": 70, "650 nm": 70}, "permittivity_at_633_nm": {"ε1": -8.5, "ε2": 53}, "interband_ε2": {"0.5 eV": 70, "0.75 eV": 58, "1 eV": 51, "1.25 eV": 52, "1.5 eV": 57, "2 eV": 51, "3 eV": 18, "5 eV": 5.7}, "plasmonic_quality_−ε1/ε2_at_633_nm": 0.16, "colour_CIELAB": {"L*": 87, "a*": 0, "b*": 0, "C*": 0}, "sunlight_absorbed_by_an_opaque_piece_percent": 32, "daylight_through_a_10_nm_film_percent": 9, "width_of_hyperbolic_range_eV": 0.0, "absorption_of_a_small_sphere_in_water_um2_per_um3": {"400 to 700 nm": 7.8, "700 to 1350 nm": 2.3}, "mean_interband_ε2_from_800_to_2500_nm": 56}, "ground_state": {"method": "r²SCAN", "program": "dft", "energy_above_hull_meV_per_atom": 33, "magnetic_order": "none"}, "notes_on_the_results": {"notes": ["The free electrons' plasma energy is 2.95 eV (3.3 at 4° from c, 3.1 along b and 2.5 nearly perpendicular to the bc plane). The plasmon is given for light polarised in the direction in which the crystal conducts best. That polarisation's ε₁ first rises through zero at 0.49 eV, but with an ε₂ of 72 that is too damped to count as a plasmon. The lowest zero that is sharp, or has little loss, is the plasmon at 11.61 eV.", "For light polarised in the direction in which the crystal conducts best, the ε₂ of the transitions between bands is already over 1 at 0.3 eV, the lowest energy that is looked at, so no onset is given. A clear window, in which it stays under 1 just above the plasmon, is looked for only where the plasmon lies under 5 eV.", "At 633 nm, depending on the polarisation, the reflectance runs from 69 to 71%, a contrast of 2 points.", "The absorption of a small sphere of it in water has no strong, clear peak between 0.5 and 5 eV, but rises to 86 μm² per μm³ by 5 eV. The sphere's plasmon needs ε₁ near −3.5 and a small ε₂.", "From 0.43 eV to 0.59 eV, ε₁ is negative for one polarisation and positive for another, and that is the widest of several such stretches. But to count as hyperbolic it has to be larger in size than ε₂ in both, and no such range is 0.05 eV wide. Within that stretch it comes nearest at 0.50 eV, where ε is −15 + 81i at 27° from a and 15 + 71i at 47° from c."]}, "run_times": {"this_property": ["r²SCAN single point with independent-particle optics (9 atoms, 576 k-points, 288-point k-mesh for the optics, 157 bands, k·p interpolation between the k-points): 5.3 min on 4 vCPUs (Intel Xeon)."]}}